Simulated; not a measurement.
{"step": "CHNH2* → CHNH* + H*", "face": "Ni(111)", "about": "Part of a network of reactions for the thermal atomic layer deposition of Ni on itself. The slab was cut from the crystal at rev-vdW-DF2's lattice (a = 3.497 Å), and is 6.1 Å thick, with its lowest 50% of atoms held. It's a magnet in rev-vdW-DF2, with up to 0.7 μB on an atom, and the learned potentials that proposed its structures take no spin. In rev-vdW-DF2's tests of this slab with Cl, CO and an adatom, a finer k-mesh than the energies' moved an energy of adsorption by up to 0.01 eV (0.8%), a wider cell (where the site was the same) by 0.007 eV (0.4%), and more held layers by 0.01 eV (0.6%), where the percentages are of those energies' mean size. r²SCAN+rVV10 makes the clean slab a stronger magnet than rev-vdW-DF2 does (0.81 μB an atom against 0.65), and can stand apart on it: counted from CH₄ and H₂, it puts a C atom 0.48 eV higher, against at most 0.13 on the pure metals without spin.", "method": "Plane-wave PAW DFT in our DFT code. rev-vdW-DF2 made the structures and vibrations, from starts that learned potentials proposed, and r²SCAN+rVV10, optB88-vdW and RPBE are single points on those structures. optB88-vdW is close kin to rev-vdW-DF2, so their agreement shows little, and RPBE has no dispersion, so it binds large fragments too weakly. A star marks what is adsorbed. Each fragment is alone in its cell on a clean face, where a film that grows is crowded and rough. Energies are electronic, with no zero-point energy unless they say so. The slab is Ni64, with its lowest 32 atoms held, in a cell of 0.85 nm² by 22.5 Å, with a dipole correction. Its k-mesh is 2×2 shifted for structures and 3×3 shifted for energies, which are extrapolated from a Gaussian smearing of 0.2 eV. Each energy had a search for lower electronic states. rev-vdW-DF2's also tested for a magnet, and the other methods have spin only where it found one. Wavenumbers are with the slab held still, so by the reduced mass the stretch of a bond to one of its atoms is too low, by up to about half where that atom is much the lighter. Reactants and products are each at their lowest found, and apart, from runs that aren't among those timed here. Atoms count as bonded within 1.22 times the sum of their covalent radii plus 0.1 Å, and hollows of different stacking aren't told apart.", "search": "The learned potential PET-MAD began 18 scans and 40 guesses with the bonds half made, and refined the lowest, which it also tried at 24 other places. Another learned potential climbed from 32 copies of the lowest tops. DFT tried 3 of the lowest paths, and a lower one may exist. Moves between sites and conformers are taken to be faster than the step. One calculator jumped between all these structures, which is the likely cause of any warning on its trajectory's energy.", "known_errors": ["Against 15 barriers of small molecules on Ru, Rh, Ir and NiAl, derived from measurements (three are those of functionals that match molecular beams, one of them RPBE), the mean absolute error was 0.41 eV (46% of the mean size) in rev-vdW-DF2, 0.50 (55%) in r²SCAN+rVV10, 0.35 (39%) in optB88-vdW and 0.16 (18%) in RPBE. On average rev-vdW-DF2 put the 7 from the gas 0.56 eV (77%) too low, the 5 splittings on the surface 0.29 eV (31%) too low and the 3 recombinations 0.28 eV (22%) too high. In rev-vdW-DF2, 29 differences between them of over 0.2 eV (0.87 on average) were 58% off, and 86% had the right sign. So rev-vdW-DF2 missed our pass mark (0.2 eV and 25%, with differences under 50% off and 85% right in sign). RPBE met it. Trends between faces are barely tested. No measured case had a halogen, a precursor or a large ligand, or was on Mo or a silicide.", "A random 162 steps were searched again on PET-MAD alone, about three times as hard and from another seed. In rev-vdW-DF2 its top was over 0.1 eV lower (about 14% of a typical barrier) in 24, and that much higher in 11. Only 10 of the lower ones were converged saddles that lead to the products, and those were at most 0.5 eV lower.", "As a test of the program alone, VASP made r²SCAN+rVV10 single points on the same structures for 1099 steps of smaller fragments without spin. Its barriers differed from our DFT code's by a mean 0.004 eV (0.6% of their mean size), and by at most 0.03."], "outcome": "The top is a saddle that was converged on DFT's forces, with a negative curvature along its mode. DFT relaxations from its two sides gave the structures before and after it. Those could stop at 0.05 eV/Å, so either may be a shelf and no true minimum.", "top_above_the_reactants_eV": {"rev-vdW-DF2": 0.9, "r²SCAN+rVV10": 1.03, "optB88-vdW": 0.94, "RPBE": 0.98, "range": "0.13 eV, 14% of their mean size (0.13 eV without RPBE)"}, "reaction_energy_eV": {"rev-vdW-DF2": -0.38, "r²SCAN+rVV10": -0.47, "optB88-vdW": -0.33, "RPBE": -0.24, "range": "0.23 eV, 65% of their mean size (0.14 eV without RPBE)", "signs": "agree"}, "rates": {"about": "By transition-state theory, at kT/h over the highest in free energy of the top and the two sides, with no tunnelling, diffusion or count of equivalent paths. Where two fragments meet, a constant is per site, and is to be multiplied by both coverages. The adsorbate's atoms vibrate harmonically on a rigid slab, with imaginary modes and those under 50 cm⁻¹ raised to that, which understates the entropy of what is loosely bound.", "°C": [200, 300, 400], "forward": {"rev-vdW-DF2_zero_point_change_to_the_top_eV": -0.23, "rev-vdW-DF2_prefactor_over_the_top_at_300_°C_per_s": "1.5e+13", "log10_rate_constant_per_s": {"rev-vdW-DF2": [5.9, 7.3, 8.2], "r²SCAN+rVV10": [4.6, 6.2, 7.3], "optB88-vdW": [5.5, 6.9, 7.9], "RPBE": [5.1, 6.6, 7.7], "range": [1.3, 1.1, 0.9], "range_without_RPBE": [1.3, 1.1, 0.9]}}, "backward": {"rev-vdW-DF2_zero_point_change_to_the_top_eV": -0.09, "rev-vdW-DF2_prefactor_over_the_top_at_300_°C_per_s": "2.1e+13", "log10_rate_constant_per_s": {"rev-vdW-DF2": [0.6, 2.9, 4.5], "r²SCAN+rVV10": [-1.7, 1.0, 2.9], "optB88-vdW": [0.7, 3.0, 4.6], "RPBE": [1.3, 3.4, 5.0], "range": [3.0, 2.4, 2.1], "range_without_RPBE": [2.4, 2.0, 1.7]}}}, "in_rev-vdW-DF2": {"apart": {"CHNH2*": "C to 2 Ni; N to 1 Ni", "CHNH*": "C to 2 Ni; N to 2 Ni", "H*": "H to 3 Ni"}, "along_the_path": {"before": {"eV_against_the_top_on_the_structures_mesh": -0.9, "parting_N3–H5_Å": 1.02, "bonded": "C to 2 Ni; N to 1 Ni"}, "top": {"eV_against_the_top_on_the_structures_mesh": 0.0, "parting_N3–H5_Å": 1.42, "bonded": "C to 2 Ni; N to 1 Ni; H to 2 Ni"}, "after": {"eV_against_the_top_on_the_structures_mesh": -1.23, "parting_N3–H5_Å": 2.8, "bonded": "C to 3 Ni; N to 2 Ni; H to 3 Ni"}}, "at_the_top": {"bonds_to_the_slab_Å": {"C1–Ni(s)": [1.92, 1.98], "N3–Ni(s)": [1.96], "H5–Ni(s)": [1.69, 1.77]}, "own_bonds_Å": {"C1–H2": 1.1, "C1–N3": 1.35, "N3–H4": 1.02}, "bader_charge_e": -0.28, "bader_charges_e": {"C1": 0.22, "H2": 0.06, "N3": -1.07, "H4": 0.4, "H5": 0.11}, "work_function_eV": {"clean": 5.33, "with_it": 4.5}, "d_band_centre_of_the_bonded_atoms_when_clean_eV": -1.46, "moment_of_the_cell_μB": {"clean": 41.45, "with_it": 39.85}, "largest_move_of_a_slab_atom_Å": 0.12, "wavenumbers_cm-1": "1287i 149 220 257 370 436 495 651 738 1033 1107 1222 1258 2943 3365", "structure_Å": "C1 0.00 0.00 1.58; H2 0.68 -0.20 2.43; N3 -1.17 0.60 1.89; H4 -1.37 0.99 2.82; H5 -2.30 0.06 1.23; Ni(s) -0.29 -1.15 0.07; Ni(s) 0.86 0.99 0.10; Ni(s) -1.67 1.11 0.07; Ni(s) -2.87 -1.11 0.02"}}, "run_times": ["a search for a fragment's poses with the learned potential PET-MAD (69 atoms): 142 s on 16 vCPUs (AMD EPYC).", "a search for a step's saddles with the learned potential PET-MAD (69 atoms): 894 s on 16 vCPUs (AMD EPYC).", "rev-vdW-DF2 search for a saddle and its ends in our DFT code, with the learned potential PET-MAD choosing the steps (69 atoms): 998 s on 16 vCPUs (AMD EPYC).", "rev-vdW-DF2 relaxation of a slab in our DFT code (64 atoms): 78 s on 16 vCPUs (AMD EPYC).", "rev-vdW-DF2 single point on a slab in our DFT code, with a search for lower electronic states, 3 runs (64 to 69 atoms): 145 to 178 s each on 16 vCPUs (AMD EPYC, Intel Xeon).", "r²SCAN+rVV10 single point on a slab in our DFT code, with a search for lower electronic states, 2 runs (64 to 69 atoms): 462 to 550 s each on 16 vCPUs (AMD EPYC, Intel Xeon).", "optB88-vdW single point on a slab in our DFT code, with a search for lower electronic states, 2 runs (64 to 69 atoms): 158 to 345 s each on 16 vCPUs (AMD EPYC, Intel Xeon).", "RPBE single point on a slab in our DFT code, with a search for lower electronic states, 2 runs (64 to 69 atoms): 130 to 316 s each on 16 vCPUs (AMD EPYC, Intel Xeon).", "searches for saddles and their ends with a learned potential, and not DFT (69 atoms): 8 s on one shared H100.", "rev-vdW-DF2 force constants of an adsorbate by finite differences in our DFT code (69 atoms): 849 s on 16 vCPUs (Intel Xeon)."]}